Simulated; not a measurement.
{"material": "C2/m TaAs₂(20-1) on Fm-3m NiSi₂(111)", "family": "joints between two conductors", "design": {"substrate": "NiSi2", "film": "TaAs2", "fit": 1}, "method": "One abrupt interface between two stoichiometric slabs in vacuum, at 0 K, with the film strained to the substrate. Indices are on the axes of each space group's standard setting. Each crystal was relaxed beforehand in r²SCAN+rVV10 in VASP. The learned potential PET-MAD ranked its faces and endings, and with D3 chose the arrangement, and but for magnetic metals and some other magnets set the film's thinning and inner displacements and each slab's far face, which DFT holds as they are. r²SCAN+rVV10 in our DFT code (PAW, 480 eV, dipole correction) relaxed up to 6 Å on each side of the interface, and the same atoms of each slab alone, for up to three pairs of endings. The values are those of the pair with the highest work of separation less the cost of its two cuts, which is the potential's less what the bare slabs gain in DFT.", "check_against_measurements": {"summary": "The works were compared with published values for 30 pairs. The 6 pairs of solid elements, whose values rest on estimated surface energies, were 0.27 J/m² off (root mean square), but the 24 of a metal on a carbide, nitride or boride, mostly measured as liquid drops and then raised by 28% (the median by which the solid metals' calculated surface energies exceed their liquids' measured surface tensions), were 1.3 J/m² too high on average, and their differences hardly beat predicting none (1.15 against 1.26 J/m²). The work functions of 41 faces, nearly all of elements, were 0.31 eV off, and 0.11 eV too low on average. Works between other compounds, and the distance, are unchecked. About a fifth of the library was added after this comparison: most of its magnets, ordered alloys and semimetals, every crystal of over 24 atoms, and those with Pr, Nd or a noble gas.", "properties": {"work of separation": {"bar": "missed, with an error in a change of 1.18 J/m², against a bar of 0.45 and 1.44 for predicting no change", "least_change_taken_as_resolved": "1.45 J/m²"}, "contact potential": {"bar": "missed, with an error in a change of 0.41 eV, against a bar of 0.30 and 0.82 for predicting no change", "least_change_taken_as_resolved": "0.45 eV"}}}, "warnings": ["Nothing tests how far the two crystals would react in time, or whether this interface could be grown. Other faces, endings or oxygen contents can give very different values."], "caution": "Some of these results are doubtful; see the notes after them.", "substrate": {"formula": "NiSi2", "space_group": "Fm-3m", "lattice_lengths_A": [5.375, 5.375, 5.375], "face": "(111)", "cells_in_the_ending": 1, "outer_planes_before_relaxing": "Si, Ni at 0.8 Å, Si at 1.6 Å", "on_the_relaxed_bare_face": "each element's outermost atom lies at a depth of 0.0 Å for Si and 0.7 Å for Ni", "bare_work_function_eV": 4.65}, "film": {"formula": "TaAs2", "space_group": "C2/m", "lattice_lengths_A": [9.348, 3.406, 7.78], "face": "(20-1)", "cells_in_the_ending": 1, "outer_planes_before_relaxing": "As₂, Ta at 0.8 Å, Ta at 1.9 Å, As₂ at 2.6 Å", "on_the_relaxed_bare_face": "each element's outermost atom lies at a depth of 0.0 Å for As and 0.9 Å for Ta", "note": "The lattice lengths are the unstrained crystal's, and the bare levels the strained film's.", "bare_work_function_eV": 5.43}, "fit": "4 cells of TaAs₂(20-1) on 7 of NiSi₂(111), with [010] along [1-21], in 87.6 Å² and 156 atoms; the film is strained by −2.2% and −3.4% in the plane and +1.4% along its normal", "values": {"work_of_separation_J_per_m2": 1.59, "shortest_distance_across_A": 2.37, "contact_potential_eV": 0.77}, "standard_errors": {}, "definitions": {"work_of_separation_J_per_m2": "The energy to part the interface into two relaxed slabs, with the film still strained.", "shortest_distance_across_A": "The shortest distance between an atom of the substrate and one of the film.", "contact_potential_eV": "The film's work function less the substrate's, on the bare faces that join."}, "search": ["the learned potential PET-MAD, with D3's dispersion, relaxed 32 placings, and has a work of separation of 1.96 J/m² for this one", "NiSi₂ ends, before relaxing and in one cell of its face, in Si, Ni at 0.8 Å, Si at 1.6 Å", "TaAs₂ ends, before relaxing and in one cell of its face, in As₂, Ta at 0.8 Å, Ta at 1.9 Å, As₂ at 2.6 Å"], "other_endings": [], "bonding": "shortest distance across 2.37 Å (As–Si, the film's atom first); contacts within 1.17 times their covalent radii and 0.7 Å of both atoms' shortest: As–Si 6.9 per nm² at 2.37–2.40 Å, As–Ni 2.3 per nm² at 2.49–2.54 Å, Ta–Si 1.1 per nm² at 2.72 Å", "structure": {"cell_A": [[0.0, 6.582, 0.0], [-13.301, -3.291, 0.0], [0.0, 0.0, 38.4]], "symbols": "Si Ni Si Si Ni Si Si Ni Si Si Ni Si Si Ni Si Si Ni Si Si Ni Si Si Ni Si Si Ni Si Si Ni Si Si Ni Si Si Ni Si Si Ni Si Si Ni Si Si Ni Si Si Ni Si Si Ni Si Si Ni Si Si Ni Si Si Ni Si Si Ni Si Si Ni Si Si Ni Si Si Ni Si Si Ni Si Si Ni Si Si Ni Si Si Ni Si As As Ta Ta As As As As Ta Ta As As As As Ta Ta As As As As Ta Ta As As As As Ta Ta As As As As Ta Ta As As As As Ta Ta As As As As Ta Ta As As As As Ta Ta As As As As Ta Ta As As As As Ta Ta As As As As Ta Ta As As", "substrate_atoms": 84, "positions_from_the_learned_potential_A": [[-11.4, 2.2, 6.7], [-11.4, 0.0, 7.46], [-9.5, 1.1, 8.18], [-11.4, 0.0, 9.75], [-9.5, 1.1, 10.54], [-11.4, 2.2, 11.29], [-9.49, 1.1, 12.84], [-11.38, 2.18, 13.58], [-11.4, 0.0, 14.37], [-11.39, 2.17, 15.91], [-11.33, -0.0, 16.65], [-9.4, 1.04, 17.51], [-7.6, 2.2, 6.7], [-7.6, 0.0, 7.46], [-5.7, 1.1, 8.18], [-7.6, 0.0, 9.75], [-5.7, 1.1, 10.54], [-7.6, 2.2, 11.29], [-5.69, 1.1, 12.87], [-7.59, 2.22, 13.63], [-7.61, -0.01, 14.26], [-7.63, 2.22, 16.01], [-7.6, 0.0, 16.46], [-5.73, 0.99, 17.32], [-9.5, -1.09, 6.7], [-9.5, 3.3, 7.46], [-7.6, 4.39, 8.18], [-9.5, 3.29, 9.75], [-7.6, 4.39, 10.54], [-9.5, -1.1, 11.29], [-7.6, 4.38, 12.84], [-9.52, -1.11, 13.58], [-9.51, 3.29, 14.37], [-9.51, -1.11, 15.92], [-9.58, 3.28, 16.66], [-7.74, 4.5, 17.41], [-3.8, 2.2, 6.7], [-3.8, 0.0, 7.46], [-1.9, 1.1, 8.18], [-3.8, 0.0, 9.75], [-1.9, 1.1, 10.54], [-3.8, 2.2, 11.29], [-1.91, 1.1, 12.87], [-3.8, 2.23, 13.68], [-3.8, -0.01, 14.28], [-3.79, 2.29, 16.11], [-3.79, 0.05, 16.48], [-1.87, 1.0, 17.41], [-5.7, -1.09, 6.7], [-5.7, 3.3, 7.46], [-3.8, 4.39, 8.18], [-5.7, 3.29, 9.75], [-3.8, 4.39, 10.54], [-5.7, -1.1, 11.29], [-3.8, 4.38, 12.85], [-5.7, -1.13, 13.61], [-5.71, 3.29, 14.5], [-5.69, -1.12, 15.96], [-5.76, 3.32, 16.93], [-3.77, 4.62, 17.62], [-0.0, 2.2, 6.7], [-0.0, 0.0, 7.46], [-11.4, -2.19, 8.18], [-0.0, 0.0, 9.75], [-11.4, -2.19, 10.54], [-0.0, 2.2, 11.29], [-11.42, -2.2, 12.84], [-0.02, 2.22, 13.62], [-13.3, 3.29, 14.26], [-13.28, -1.06, 15.99], [-13.3, -3.27, 16.45], [-11.48, -2.23, 17.43], [-1.9, 5.49, 6.7], [-1.9, 3.3, 7.46], [-0.0, 4.39, 8.18], [-1.9, 3.29, 9.75], [-0.0, 4.39, 10.54], [-1.9, 5.49, 11.29], [-13.3, 1.09, 12.84], [-1.9, 5.45, 13.6], [-1.89, 3.3, 14.49], [-1.9, 5.48, 15.95], [-1.83, 3.33, 16.91], [-13.18, 1.22, 17.37], [-5.75, 3.41, 31.7], [-9.53, 3.4, 31.47], [-7.64, -1.53, 30.75], [-11.54, 3.4, 29.69], [-9.62, -1.54, 29.05], [-6.82, 3.4, 28.81], [-11.8, 3.41, 26.96], [-9.0, -1.55, 26.74], [-7.08, 3.4, 26.11], [-10.98, -1.54, 24.99], [-9.05, 3.4, 24.36], [-6.26, -1.54, 24.14], [-11.24, -1.54, 22.28], [-8.45, 3.41, 22.04], [-6.51, -1.54, 21.39], [-10.43, 3.41, 20.31], [-8.46, -1.56, 19.61], [-5.57, 3.37, 19.41], [-5.75, 0.12, 31.7], [-9.53, 0.11, 31.47], [-7.64, 1.76, 30.75], [-11.54, 0.11, 29.69], [-9.62, 1.76, 29.05], [-6.82, 0.11, 28.81], [-11.8, 0.11, 26.96], [-9.0, 1.74, 26.74], [-7.08, 0.11, 26.11], [-10.98, 1.75, 24.99], [-9.05, 0.11, 24.36], [-6.25, 1.75, 24.13], [-11.23, 1.74, 22.27], [-8.44, 0.1, 22.05], [-6.53, 1.76, 21.42], [-10.39, 0.1, 20.31], [-8.54, 1.79, 19.62], [-5.58, 0.17, 19.53], [-12.4, 1.76, 31.7], [-2.88, 5.05, 31.47], [-0.99, 0.11, 30.75], [-4.89, 5.05, 29.69], [-2.97, 0.11, 29.05], [-0.17, 5.05, 28.81], [-5.15, 5.05, 26.96], [-2.35, 0.1, 26.74], [-0.42, 5.05, 26.11], [-4.33, 0.11, 24.99], [-2.4, 5.05, 24.36], [-12.9, -3.19, 24.14], [-4.6, 0.1, 22.32], [-1.79, 5.03, 22.04], [-13.18, -3.19, 21.42], [-3.75, 5.04, 20.31], [-1.87, 0.13, 19.63], [-12.32, 1.73, 19.52], [-12.4, -1.53, 31.7], [-2.88, 1.76, 31.47], [-0.99, 3.4, 30.75], [-4.89, 1.76, 29.69], [-2.97, 3.4, 29.05], [-0.17, 1.76, 28.81], [-5.15, 1.76, 26.96], [-2.35, 3.39, 26.74], [-0.42, 1.76, 26.11], [-4.33, 3.4, 24.99], [-2.4, 1.76, 24.36], [-12.9, 0.11, 24.13], [-4.6, 3.41, 22.3], [-1.76, 1.76, 22.08], [-13.18, 0.11, 21.4], [-3.75, 1.78, 20.47], [-1.91, 3.37, 19.42], [-12.32, -1.55, 19.52]], "relaxed_positions_A": [[-11.4, 2.2, 6.7], [-11.4, 0.0, 7.46], [-9.5, 1.1, 8.18], [-11.4, 0.0, 9.75], [-9.5, 1.1, 10.54], [-11.4, 2.2, 11.29], [-9.48, 1.11, 12.86], [-11.39, 2.19, 13.58], [-11.39, 0.02, 14.41], [-11.4, 2.2, 15.93], [-11.34, 0.02, 16.7], [-9.41, 1.09, 17.46], [-7.6, 2.2, 6.7], [-7.6, 0.0, 7.46], [-5.7, 1.1, 8.18], [-7.6, 0.0, 9.75], [-5.7, 1.1, 10.54], [-7.6, 2.2, 11.29], [-5.69, 1.12, 12.89], [-7.59, 2.24, 13.65], [-7.61, 0.01, 14.3], [-7.62, 2.24, 16.04], [-7.59, 0.01, 16.5], [-5.71, 1.01, 17.35], [-9.5, -1.09, 6.7], [-9.5, 3.3, 7.46], [-7.6, 4.39, 8.18], [-9.5, 3.29, 9.75], [-7.6, 4.39, 10.54], [-9.5, -1.1, 11.29], [-7.6, 4.4, 12.84], [-9.52, -1.09, 13.59], [-9.52, 3.31, 14.4], [-9.51, -1.08, 15.94], [-9.57, 3.31, 16.67], [-7.72, 4.5, 17.41], [-3.8, 2.2, 6.7], [-3.8, 0.0, 7.46], [-1.9, 1.1, 8.18], [-3.8, 0.0, 9.75], [-1.9, 1.1, 10.54], [-3.8, 2.2, 11.29], [-1.91, 1.12, 12.89], [-3.8, 2.26, 13.69], [-3.8, 0.01, 14.31], [-3.8, 2.3, 16.13], [-3.78, 0.07, 16.51], [-1.88, 1.01, 17.42], [-5.7, -1.09, 6.7], [-5.7, 3.3, 7.46], [-3.8, 4.39, 8.18], [-5.7, 3.29, 9.75], [-3.8, 4.39, 10.54], [-5.7, -1.1, 11.29], [-3.8, 4.39, 12.84], [-5.7, -1.12, 13.62], [-5.7, 3.31, 14.54], [-5.67, -1.12, 15.99], [-5.75, 3.32, 16.98], [-3.78, 4.62, 17.64], [-0.0, 2.2, 6.7], [-0.0, 0.0, 7.46], [-11.4, -2.19, 8.18], [-0.0, 0.0, 9.75], [-11.4, -2.19, 10.54], [-0.0, 2.2, 11.29], [-11.42, -2.18, 12.86], [-0.01, 2.24, 13.65], [-13.3, 3.3, 14.28], [-13.29, -1.05, 16.02], [-13.31, -3.27, 16.48], [-11.49, -2.22, 17.41], [-1.9, 5.49, 6.7], [-1.9, 3.3, 7.46], [-0.0, 4.39, 8.18], [-1.9, 3.29, 9.75], [-0.0, 4.39, 10.54], [-1.9, 5.49, 11.29], [-13.3, 1.1, 12.84], [-1.9, 5.46, 13.6], [-1.89, 3.31, 14.52], [-1.92, 5.49, 15.97], [-1.85, 3.32, 16.93], [-13.21, 1.23, 17.4], [-5.75, 3.35, 31.75], [-9.53, 3.35, 31.52], [-7.64, -1.59, 30.79], [-11.54, 3.35, 29.73], [-9.62, -1.59, 29.1], [-6.83, 3.35, 28.85], [-11.8, 3.35, 27.01], [-9.0, -1.6, 26.78], [-7.08, 3.35, 26.16], [-10.98, -1.59, 25.03], [-9.05, 3.35, 24.41], [-6.27, -1.59, 24.19], [-11.21, -1.6, 22.3], [-8.44, 3.34, 22.07], [-6.52, -1.6, 21.43], [-10.41, 3.33, 20.33], [-8.48, -1.61, 19.63], [-5.6, 3.33, 19.47], [-5.75, 0.06, 31.75], [-9.53, 0.06, 31.52], [-7.64, 1.7, 30.79], [-11.54, 0.06, 29.73], [-9.62, 1.7, 29.1], [-6.83, 0.06, 28.85], [-11.8, 0.06, 27.01], [-9.0, 1.69, 26.78], [-7.08, 0.06, 26.16], [-10.98, 1.7, 25.03], [-9.05, 0.05, 24.41], [-6.26, 1.7, 24.19], [-11.22, 1.69, 22.3], [-8.43, 0.06, 22.08], [-6.52, 1.7, 21.47], [-10.39, 0.04, 20.35], [-8.55, 1.69, 19.61], [-5.59, 0.12, 19.57], [-12.41, 1.71, 31.75], [-2.88, 4.99, 31.52], [-0.99, 0.06, 30.79], [-4.89, 4.99, 29.73], [-2.97, 0.05, 29.1], [-0.18, 4.99, 28.85], [-5.15, 5.0, 27.01], [-2.35, 0.04, 26.78], [-0.43, 4.99, 26.16], [-4.33, 0.05, 25.03], [-2.4, 4.99, 24.41], [-12.91, -3.24, 24.2], [-4.58, 0.05, 22.32], [-1.78, 4.99, 22.07], [-13.16, -3.24, 21.47], [-3.74, 5.0, 20.33], [-1.86, 0.09, 19.64], [-12.33, 1.68, 19.57], [-12.41, -1.59, 31.75], [-2.88, 1.7, 31.52], [-0.99, 3.35, 30.79], [-4.89, 1.7, 29.73], [-2.97, 3.35, 29.1], [-0.18, 1.7, 28.85], [-5.15, 1.7, 27.01], [-2.35, 3.33, 26.78], [-0.43, 1.7, 26.16], [-4.33, 3.34, 25.03], [-2.4, 1.7, 24.41], [-12.91, 0.05, 24.19], [-4.57, 3.37, 22.3], [-1.76, 1.7, 22.1], [-13.17, 0.05, 21.45], [-3.73, 1.72, 20.43], [-1.89, 3.33, 19.47], [-12.3, -1.62, 19.55]], "largest_force_eV_per_A": 0.022}, "notes_on_the_results": {"warnings": ["TaAs₂ has few states at its Fermi level, which its faces, strain or doping can therefore move, and it's calculated without spin–orbit coupling."]}, "run_times": ["structure search with the learned potential PET-MAD and D3 (156 atoms): 277 s on 16 vCPUs (AMD EPYC).", "r²SCAN+rVV10 relaxation of a slab in our DFT code, 3 runs (72 to 156 atoms): 157 to 736 s each on 16 vCPUs (Intel Xeon).", "r²SCAN+rVV10 single point of a slab in our DFT code (156 atoms): 711 s on 60 vCPUs (Intel Xeon).", "r²SCAN+rVV10 single point of a slab in our DFT code, 2 runs (72 to 84 atoms): 181 to 368 s each on 16 vCPUs (Intel Xeon)."]}